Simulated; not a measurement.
{"title": "GaCH₃(g) + H* → GaH(CH₃)*, at a surface N atom on H-covered InN(000-1)", "sort": "insertion in a surface bond", "process": "epitaxy on InN from the vapour, or its doping, pretreatment or contamination", "equation": "GaCH₃(g) + H* → GaH(CH₃)*", "surface": "H-covered InN(000-1): the face that ends in N. Three top atoms in four bear H. The site is a surface N atom. In the equation, * marks a group on the surface.", "molecules": ["monomethylgallium"], "series": [{"series": "insertion in a surface bond, as the crystal changes (reaction: GaCH₃(g) + H* → GaH(CH₃)*; face: (000-1); cover of the other sites: H; at a surface N atom, with one top atom in four uncovered)", "what_changes": "the crystal", "here": "InN"}, {"series": "insertion in a surface bond, as the face changes (reaction: GaCH₃(g) + H* → GaH(CH₃)*; crystal: InN; cover of the other sites: H)", "what_changes": "the face", "here": "(000-1), at a surface N atom, with one top atom in four uncovered"}, {"series": "insertion in a surface bond, as the reaction changes (crystal: InN; face: (000-1); cover of the other sites: H; at a surface N atom, with one top atom in four uncovered)", "what_changes": "the reaction", "here": "GaCH₃(g) + H* → GaH(CH₃)*"}], "method": {"slab": "The slab has 8 atomic layers, and was built at the bulk's r²SCAN+rVV10 lattice constants. Its lowest two layers are held, as is the underside's ending of H on three dangling bonds in four and NH₃ on the fourth. The top's reconstruction and cover were chosen, and weren't tested against others. For this record DFT relaxed all but the 45 held atoms of the slab's 126 (In₄₈N₅₁H₂₇), in a periodic cell of 12.25 by 12.25 Å at 120° (1.30 nm²) that is 27.5 Å high.", "dft": "Plane-wave PAW DFT in our DFT code, with a cutoff of 510 eV (around which the plane waves fade out), a 2×2 mesh of k-points shifted from Γ by 0.5 and 0.5 of a step, Gaussian smearing of 0.02 eV and a dipole correction. Each gas is one molecule in a box, at the same cutoff. Structures were converged on r²SCAN+rVV10's own forces, to 0.03 eV/Å unless a doubt says otherwise, by our optimiser, in which a learned potential only chooses the next point. Each energy is then a single point with a search for lower electronic states, magnetic ones included. The values in HSE06-D3(BJ), rev-vdW-DF2 and RPBE are such single points on r²SCAN+rVV10's structures, and not those methods' own minima or saddles. RPBE has no dispersion term, so can put a state that dispersion binds, as it does a large adsorbed molecule, far too high.", "search": "Paths were searched with the potential PET-MAD (PET-MAD-S 1.6, learned from r²SCAN without spin), with D3(BJ) added. From 1 choice of reacting atoms it relaxed 112 poses with the bonds half made, tried to climb from 16 of them to saddles, and drove the bonds from 10 other starts, and found 9 paths, repeats included. 2 of the lowest paths were then tried in DFT. The record gives one that runs downhill from the gas if there is one, and otherwise the lowest, preferring those without side reactions. Each saddle has a negative curvature in DFT, and was followed down on both sides. A lower path, or another reaction altogether, may exist. Any barrier between the gas and the path's start wasn't searched for in DFT.", "zero_point_terms": "They are harmonic, from the vibrations of 10 atoms at and around the reacting bonds, with all the others held. Each is for r²SCAN+rVV10's own states, and needn't suit a method whose value is between others.", "warnings": "The optimiser's points go through the program's interface for dynamics, which can warn of a trajectory's energy whenever the search jumps to an unrelated structure. A real change of electronic state at a given structure shows against its single point, and is then listed as a doubt."}, "known_errors": ["This sort of step hasn't been checked against measurements. Where 17 of our saddles' energies from the gas were set against experiments, mostly for small molecules on silicon and metals, r²SCAN+rVV10 was off by 0.38 eV on average (70% of their mean size), and too low in 16. On the same structures the error was 0.30 eV (55%) in rev-vdW-DF2, 0.28 eV (51%) in RPBE.", "In 94 random steps of this kind, a second search with two to four times the tries found a path more than 0.1 eV lower, or one with no barrier, in 6, where barriers averaged 1.0 eV. Six slower ones hadn't ended, and neither search can find a mechanism that wasn't among its routes.", "On our structures, mostly of non-metals, VASP's single points repeated 133 of r²SCAN+rVV10's barriers to 0.008 eV on average (1% of their mean size), and 159 reaction energies to 0.012 eV (1%). A finer k-mesh moved such values by under 0.01 eV on average (under 1%), and by 0.17 eV at most.", "Energies are electronic ones, extrapolated to no smearing, with no zero-point, thermal or entropy terms and no spin–orbit coupling. They hold for this slab and coverage, and the slab's size wasn't varied for this case."], "reacting_bonds": {"site_and_mechanism": "the Ga atom enters the N–H bond", "bonds_to_form": ["Ga127–N6", "Ga127–H125"], "bonds_to_break": ["N6–H125"]}, "outcome": "One saddle was found on the path.", "values": [{"quantity": "barrier", "definition": "The energy of the saddle less that of the path's start.", "eV": {"r²SCAN+rVV10": 1.25, "HSE06-D3(BJ)": 1.35, "rev-vdW-DF2": 1.24, "RPBE": 1.15}, "agreement": "The slab's 3 methods with dispersion span 0.11 eV, or 9% of r²SCAN+rVV10's value.", "zero_point_term_to_add_eV": {"r²SCAN+rVV10": -0.17}}, {"quantity": "saddle's energy from the gas", "definition": "The energy of the saddle less that of the reactants apart. It's negative where the saddle lies below the gas's level.", "eV": {"r²SCAN+rVV10": -0.4, "HSE06-D3(BJ)": -0.28, "rev-vdW-DF2": -0.16, "RPBE": 0.42}, "agreement": "The slab's 3 methods with dispersion agree on the sign, and span 0.24 eV, or 60% of r²SCAN+rVV10's value. RPBE, without dispersion, has the opposite sign to r²SCAN+rVV10.", "zero_point_term_to_add_eV": {"r²SCAN+rVV10": -0.11}}, {"quantity": "reverse barrier", "definition": "The energy of the saddle less that of the path's end.", "eV": {"r²SCAN+rVV10": 1.1, "HSE06-D3(BJ)": 1.1, "rev-vdW-DF2": 0.93, "RPBE": 0.89}, "agreement": "The slab's 3 methods with dispersion span 0.17 eV, or 15% of r²SCAN+rVV10's value.", "zero_point_term_to_add_eV": {"r²SCAN+rVV10": -0.1}}, {"quantity": "adsorption energy", "definition": "The energy of the path's start less that of the reactants apart. It's negative where the gas binds, before it reacts. Only places near the reacting sites were searched.", "eV": {"r²SCAN+rVV10": -1.65, "HSE06-D3(BJ)": -1.63, "rev-vdW-DF2": -1.39, "RPBE": -0.73}, "agreement": "The slab's 3 methods with dispersion agree on the sign, and span 0.26 eV, or 16% of r²SCAN+rVV10's value. RPBE, without dispersion, has the same sign as r²SCAN+rVV10.", "zero_point_term_to_add_eV": {"r²SCAN+rVV10": 0.06}}, {"quantity": "reaction energy", "definition": "The energy of the path's end less that of the reactants apart. It's negative where the step releases energy. The product is the minimum in which this path ends, and may not be the lowest.", "eV": {"r²SCAN+rVV10": -1.51, "HSE06-D3(BJ)": -1.38, "rev-vdW-DF2": -1.09, "RPBE": -0.47}, "agreement": "The slab's 3 methods with dispersion agree on the sign, and span 0.42 eV, or 28% of r²SCAN+rVV10's value. RPBE, without dispersion, has the same sign as r²SCAN+rVV10.", "zero_point_term_to_add_eV": {"r²SCAN+rVV10": -0.01}}], "rate_constants": {"about": "log₁₀ of rates in s⁻¹ over one saddle at one site, by harmonic transition-state theory. Each takes its method's energies, and r²SCAN+rVV10's quantum vibrations of the atoms that the zero-point terms cover, with those under 50 cm⁻¹ raised to that. The spread is that of the methods with dispersion. It isn't the whole error, since tunnelling, other paths, anharmonic motion and the other atoms' entropy are left out. None is given where a barrier is too low for the theory, or from a molecule that the method binds by under 3kT. They haven't been checked against measurements, and aren't rates of growth or etching.", "tables": [{"of": "From the gas over the saddle. It's for a free site and an ideal gas at 1 Torr, and holds while adsorbed molecules mostly desorb again. None is given where they would mostly fill the site.", "rates": [{"celsius": 400, "log10_per_second": {"r²SCAN+rVV10": null, "HSE06-D3(BJ)": null, "rev-vdW-DF2": 3.8, "RPBE": -0.5}}, {"celsius": 550, "log10_per_second": {"r²SCAN+rVV10": null, "HSE06-D3(BJ)": 4.4, "rev-vdW-DF2": 3.6, "RPBE": 0.1}}, {"celsius": 700, "log10_per_second": {"r²SCAN+rVV10": null, "HSE06-D3(BJ)": 4.1, "rev-vdW-DF2": 3.5, "RPBE": 0.5}}]}, {"of": "From the path's start over the saddle. The molecule can desorb instead, so this doesn't rank gases by how readily they react.", "rates": [{"celsius": 400, "log10_per_second": {"r²SCAN+rVV10": 4.9, "HSE06-D3(BJ)": 4.2, "rev-vdW-DF2": 5.0, "RPBE": 5.6}, "spread_in_decades": 0.8}, {"celsius": 550, "log10_per_second": {"r²SCAN+rVV10": 6.5, "HSE06-D3(BJ)": 5.8, "rev-vdW-DF2": 6.5, "RPBE": 7.0}, "spread_in_decades": 0.7}, {"celsius": 700, "log10_per_second": {"r²SCAN+rVV10": 7.5, "HSE06-D3(BJ)": 7.0, "rev-vdW-DF2": 7.6, "RPBE": 8.0}, "spread_in_decades": 0.6}]}, {"of": "Backwards from the path's end over the saddle.", "rates": [{"celsius": 400, "log10_per_second": {"r²SCAN+rVV10": 6.1, "HSE06-D3(BJ)": 6.2, "rev-vdW-DF2": 7.4, "RPBE": 7.8}, "spread_in_decades": 1.3}, {"celsius": 550, "log10_per_second": {"r²SCAN+rVV10": 7.6, "HSE06-D3(BJ)": 7.6, "rev-vdW-DF2": 8.7, "RPBE": 8.9}, "spread_in_decades": 1.1}, {"celsius": 700, "log10_per_second": {"r²SCAN+rVV10": 8.6, "HSE06-D3(BJ)": 8.6, "rev-vdW-DF2": 9.5, "RPBE": 9.7}, "spread_in_decades": 0.9}]}]}, "notes": ["Where two minima follow each other on the path, the saddle between them wasn't located. They can differ in conformation or in bonding."], "states": {"about": "All of these are r²SCAN+rVV10's, unless a key names another method. An atom's number is its place in the cell, and a bonded neighbour is any atom within about 1.3 times the sum of the covalent radii, which at a saddle can be a mere contact. Energies count from the surface before the step, with any arriving gas far away. An imaginary wavenumber is from DFT's curvature along a direction that the optimiser's model gave, so its size is a lower limit. Stiff vibrations are the harmonic ones above 1300 cm⁻¹, of the atoms around the reacting bonds alone. A slab's gap and edges are those of the whole thin slab at its k-points, surface states and underside included, so they aren't the material's own. Those points omit Γ, so they can overstate even the slab's gap, and serve only to compare states. Where a molecule has no bound empty level, its LUMO is a state of its box. The dipole is the whole cell's, and is positive where its positive end is on top.", "in_order": [{"state": "the surface before the step", "is": "a minimum", "lengths_Å": {"N6–H125": 1.02}, "stiff_vibrations_per_cm": [3434], "bonded_neighbours_Å": {"N6": "H125 1.02, In17 2.16, In16 2.17, In20 2.17", "H125": "N6 1.02"}, "bader_charges_e": {"N6": -1.41, "H125": 0.34}, "gap_eV": {"r²SCAN+rVV10": 1.37, "HSE06-D3(BJ)": 1.98}, "band_edges_from_the_vacuum_eV": {"r²SCAN+rVV10": {"highest_filled": -4.44, "lowest_empty": -3.08}, "HSE06-D3(BJ)": {"highest_filled": -4.82, "lowest_empty": -2.84}}, "dipole_e_Å": 0.2}, {"state": "the arriving gas", "is": "a molecule of GaCH₃", "stiff_vibrations_per_cm": [1423, 1423, 2990, 3071, 3072], "bonded_neighbours_Å": {"Ga127": "C128 2.02"}, "bader_charges_e": {"Ga127": 0.51}, "homo_lumo_gap_eV": {"r²SCAN+rVV10": 3.1, "HSE06-D3(BJ)": 3.63}}, {"state": "the path's start", "is": "a minimum", "energy_eV": -1.65, "lengths_Å": {"Ga127–N6": 3.79, "Ga127–H125": 3.28, "N6–H125": 1.02}, "stiff_vibrations_per_cm": [1423, 1443, 2966, 3037, 3105, 3400], "bonded_neighbours_Å": {"N6": "H125 1.02, In17 2.15, In16 2.15, In20 2.16", "H125": "N6 1.02", "Ga127": "N1 1.99, C128 2.03"}, "bader_charges_e": {"N6": -1.43, "H125": 0.35, "Ga127": 0.58, "sum over the atoms from the gas": 0.08}, "gap_eV": {"r²SCAN+rVV10": 0.44, "HSE06-D3(BJ)": 0.68}, "dipole_e_Å": -0.24, "other_bonds_since_the_reactants": "N1–Ga127 formed"}, {"state": "the saddle", "is": "a saddle", "energy_eV": -0.4, "lengths_Å": {"Ga127–N6": 3.16, "Ga127–H125": 1.76, "N6–H125": 1.57}, "angles_deg": {"H125–N6–Ga127": 20, "N6–H125–Ga127": 143}, "imaginary_wavenumber_per_cm": 1120, "stiff_vibrations_per_cm": [1434, 1445, 2998, 3068, 3120], "bonded_neighbours_Å": {"N6": "In16 2.12, In17 2.12, In20 2.15", "H125": "Ga127 1.76", "Ga127": "H125 1.76, N1 1.95, C128 1.98"}, "bader_charges_e": {"N6": -1.41, "H125": -0.03, "Ga127": 0.95, "sum over the atoms from the gas": 0.51}, "gap_eV": {"r²SCAN+rVV10": 0.99, "HSE06-D3(BJ)": 1.47}, "dipole_e_Å": 0.04, "other_bonds_since_the_reactants": "N1–Ga127 formed"}, {"state": "intermediate 1", "is": "a minimum", "energy_eV": -1.26, "lengths_Å": {"Ga127–N6": 3.15, "Ga127–H125": 1.56, "N6–H125": 3.62}, "other_bonds_since_the_reactants": "N1–Ga127 formed"}, {"state": "the path's end", "is": "a minimum", "energy_eV": -1.51, "lengths_Å": {"Ga127–N6": 2.08, "Ga127–H125": 1.58, "N6–H125": 2.95}, "stiff_vibrations_per_cm": [1457, 1467, 1835, 3020, 3087, 3096], "bonded_neighbours_Å": {"N6": "Ga127 2.08, In17 2.14, In16 2.16, In20 2.20", "H125": "Ga127 1.58", "Ga127": "H125 1.58, C128 1.98, N6 2.08, N1 2.11"}, "bader_charges_e": {"N6": -1.55, "H125": -0.44, "Ga127": 1.39, "sum over the atoms from the gas": 0.94}, "gap_eV": {"r²SCAN+rVV10": 1.29, "HSE06-D3(BJ)": 1.95}, "dipole_e_Å": -0.13, "other_bonds_since_the_reactants": "N1–Ga127 formed"}]}, "structures": {"about": "Positions in Å of the reacting groups and the atoms that hold them, with the vacuum along +z. The slab is periodic in its plane, so two bonded atoms may be printed a cell apart. The minima and saddles are r²SCAN+rVV10's.", "the path's start": "N1 4.09 0.01 17.75; N6 4.08 3.55 17.65; In16 5.08 1.76 17.01; In17 2.04 3.55 17.00; In20 5.06 5.38 17.05; H125 4.07 3.48 18.67; Ga127 4.15 0.36 19.71; C128 4.15 -1.51 20.51; H129 5.02 -2.06 20.13; H130 4.18 -1.54 21.60; H131 3.24 -2.02 20.17", "the saddle": "N1 4.10 0.07 17.72; N6 4.09 3.45 17.80; In16 5.10 1.83 16.89; In17 2.12 3.54 17.04; In20 5.01 5.28 17.15; H125 4.01 2.50 19.05; Ga127 3.95 0.80 19.52; C128 3.75 -0.71 20.79; H129 4.71 -1.23 20.85; H130 3.46 -0.42 21.80; H131 3.02 -1.41 20.39", "the path's end": "N1 4.09 0.25 17.79; N6 4.09 3.30 17.80; In16 5.18 1.80 16.71; In17 2.11 3.52 17.02; In20 5.00 5.21 17.21; H125 5.50 1.77 19.89; Ga127 4.07 1.79 19.23; C128 2.52 1.75 20.45; H129 2.89 1.74 21.48; H130 1.88 2.64 20.35; H131 1.90 0.86 20.32"}, "run_times": ["relaxations with the learned potential PET-MAD and D3(BJ) (126 atoms): 24 s on 8 vCPUs (Intel Xeon).", "search for the step's paths with the learned potential PET-MAD and D3(BJ) (131 atoms): 4,063 s on 16 vCPUs (AMD EPYC).", "r²SCAN+rVV10 relaxation in our DFT code, with the learned potential PET-MAD choosing the steps, 3 runs (126 to 131 atoms): 71 to 102 s each on 16 vCPUs (AMD EPYC).", "r²SCAN+rVV10 single point in our DFT code, with a search for lower electronic states, 7 runs (126 to 131 atoms): 186 to 708 s each on 16 vCPUs (AMD EPYC, Intel Xeon, Intel Xeon 6975P-C).", "r²SCAN+rVV10 relaxation of a molecule in our DFT code, with the learned potential PET-MAD choosing the steps (5 atoms): 16 s on 8 vCPUs (AMD EPYC).", "r²SCAN+rVV10 single point of a molecule in our DFT code, with a search for lower electronic states (5 atoms): 24 s on 8 vCPUs (AMD EPYC).", "r²SCAN+rVV10 search for saddles and their ends in our DFT code, with the learned potential PET-MAD choosing the steps (131 atoms): 1,674 s on 16 vCPUs (Intel Xeon).", "rev-vdW-DF2 single point of a molecule in our DFT code, with a search for lower electronic states (5 atoms): 12 s on 8 vCPUs (AMD EPYC).", "RPBE single point of a molecule in our DFT code, with a search for lower electronic states (5 atoms): 10 s on 8 vCPUs (AMD EPYC).", "HSE06-D3(BJ) single point of a molecule in our DFT code, with a search for lower electronic states (5 atoms): 21 s on 8 vCPUs (AMD EPYC).", "rev-vdW-DF2 single point in our DFT code, with a search for lower electronic states (126 atoms): 90 s on 16 vCPUs (AMD EPYC).", "RPBE single point in our DFT code, with a search for lower electronic states (126 atoms): 94 s on 16 vCPUs (AMD EPYC).", "HSE06-D3(BJ) single point in our DFT code, with a search for lower electronic states (126 atoms): 34 s on one H100.", "rev-vdW-DF2 single points on 3 structures in our DFT code, with a search for lower electronic states (131 atoms): 480 s on 16 vCPUs (AMD EPYC).", "RPBE single points on 3 structures in our DFT code, with a search for lower electronic states (131 atoms): 373 s on 16 vCPUs (AMD EPYC).", "HSE06-D3(BJ) single points on 3 structures in our DFT code, with a search for lower electronic states (131 atoms): 2,778 s on 16 vCPUs (AMD EPYC).", "r²SCAN+rVV10 force constants by finite differences in our DFT code, 4 runs (126 to 131 atoms): 898 to 2,128 s each on 16 vCPUs (AMD EPYC, Intel Xeon).", "r²SCAN+rVV10 force constants by finite differences in our DFT code (5 atoms): 164 s on 8 vCPUs (AMD EPYC 9755)."]}